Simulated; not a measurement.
{"formula": "Ca2YAu", "space_group": "P4mm", "property": "plasma frequency and Fermi velocity", "method": {"name": "r²SCAN", "program": "The DFT code and BoltzTraP2 26.3.1", "known_error": "In our tests on 28 metals, its plasma frequencies missed the measured ones by 13% in the median and were mostly too high, most of all in the magnets Fe and FeSn, at 1.7 and 2.6 times the measured."}, "notes": ["BoltzTraP2 interpolated the bands from 165 irreducible k-points. The sums over the Fermi surface are at 300 K, without spin–orbit coupling. The plasma frequency is Drude's, unscreened. All electrons are taken to have one mean free path λ, which isn't calculated. Correlations that make electrons heavier are left out.", "These are the figures of the magnetic order that is given, and can change much with that order."], "caution": "The crystal's structure or ground state is in some doubt; see the notes after the results.", "values": {"plasma_frequency_eV": 3.25, "rms_fermi_velocity_1e5_m_per_s": 4.42, "resistivity_times_mean_free_path_1e-16_ohm_m2": 22.7, "lowest_plasma_frequency_eV": 3.02, "highest_plasma_frequency_eV": 3.66, "resistivity_times_mean_free_path_along_best_axis_1e-16_ohm_m2": 18.2, "resistivity_times_mean_free_path_along_worst_axis_1e-16_ohm_m2": 25.9, "spin_polarisation_of_current_percent": 8}, "structure": {"cell": {"a": 3.668, "c": 9.498}, "sites": [["Ca", "1a", 0, 0, 0], ["Ca", "1b", 0.5, 0.5, 0.3337], ["Y", "1a", 0, 0, 0.6402], ["Au", "1b", 0.5, 0.5, 0.7969]], "relaxed_in": "r²SCAN", "starting_structure": "a calculated one from the Alexandria database"}, "ground_state": {"method": "r²SCAN", "program": "dft", "energy_above_hull_meV_per_atom": 86, "magnetic_order": "ferromagnetic", "kind_of_order_is_decided_in_this_method": false}, "notes_on_the_results": {"notes": ["The plasma frequency is 3.02 eV in the ab plane and 3.66 along c, with a root mean square of 3.25.", "The resistivity times λ is 25.9 × 10⁻¹⁶ Ω m² in the ab plane and 18.2 along c, with a harmonic mean of 22.7.", "The mean plasma frequency is 2.39 eV for the majority spin and 2.20 eV for the minority spin, which add in squares. In these sums the two spins have 0.48 and 0.18 states per eV and atom, with root-mean-square velocities of 3.82 and 5.67 × 10⁵ m/s. With one relaxation time, the current's spin polarisation is 8%, in favour of the majority spin.", "The remaining notes are on the crystal's structure and ground state.", "The magnetic order is undecided, since no order with opposed spins was tried. DFT often gives a metal weak moments that the real one lacks, so this one's may not be real."]}, "run_times": {"this_property": ["r²SCAN single point with band energies, 3 runs (4 atoms, 1,620 k-points, spin-polarised): from 19 s (bands at 72 k-points) to 39 s (bands at 320 k-points) on 16 vCPUs, summing to 91 s.", "BoltzTraP2, band interpolation and Boltzmann transport, 2 runs (4 atoms, 7 bands): 8 s (72 irreducible k-points) and 9 s (165 irreducible k-points) on 4 vCPUs (AMD EPYC).", "Together these used 25 vCPU-minutes."]}}